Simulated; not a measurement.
{"formula": "Sr3(AsO4)2", "space_group": "P2_1/c", "property": "electric field gradients and quadrupole couplings", "method": {"name": "r²SCAN", "program": "dft", "known_error": "In our tests on 74 crystals, 83 quadrupole couplings of various elements lay typically 10% from the measured ones, and within 25% four times in five, though small ones can be far off."}, "notes": ["The gradients are for atoms at rest. Vzz is the tensor's principal value of largest size. A coupling is the size of eQVzz/h, for the isotope's tabulated quadrupole moment Q (Stone, IAEA, INDC(NDS)-0833, 2021). A site's number counts its element's sites in the structure's order.", "The remaining notes are on the crystal's structure and ground state.", "The gap in r²SCAN is typically 20 to 30% too narrow, by our tests."], "caution": "Some of these results are doubtful; see the notes after them.", "values": {"sites": {"Sr1": {"Vzz_1e21_V_per_m2": 10.3, "asymmetry": 0.66, "isotope": "87Sr", "quadrupole_coupling_size_MHz": 76.3, "highest_NQR_line_MHz": 12.3}, "Sr2": {"Vzz_1e21_V_per_m2": 8.35, "asymmetry": 0.81, "isotope": "87Sr", "quadrupole_coupling_size_MHz": 61.5, "highest_NQR_line_MHz": 9.69}, "As": {"Vzz_1e21_V_per_m2": -1.46, "asymmetry": 0.94, "Vzz_axis": "at 50° to its shortest bond (to O)", "isotope": "75As", "quadrupole_coupling_size_MHz": 11.0, "highest_NQR_line_MHz": 6.24}, "O1": {"Vzz_1e21_V_per_m2": 11.9, "asymmetry": 0.04, "isotope": "17O", "quadrupole_coupling_size_MHz": 7.37, "highest_NQR_line_MHz": 2.21}, "O2": {"Vzz_1e21_V_per_m2": 12.8, "asymmetry": 0.17, "isotope": "17O", "quadrupole_coupling_size_MHz": 7.93, "highest_NQR_line_MHz": 2.36}, "O3": {"Vzz_1e21_V_per_m2": 11.5, "asymmetry": 0.18, "isotope": "17O", "quadrupole_coupling_size_MHz": 7.12, "highest_NQR_line_MHz": 2.12}, "O4": {"Vzz_1e21_V_per_m2": 12.2, "asymmetry": 0.08, "isotope": "17O", "quadrupole_coupling_size_MHz": 7.57, "highest_NQR_line_MHz": 2.27}}}, "structure": {"cell": {"a": 5.924, "b": 10.481, "c": 9.447, "beta": 128.99}, "sites": [["Sr", "2a", 0, 0, 0], ["Sr", "4e", 0.161, 0.141, 0.6776], ["As", "4e", 0.3178, 0.6918, 0.3196], ["O", "4e", 0.0825, 0.5918, 0.1457], ["O", "4e", 0.2057, 0.6548, 0.7689], ["O", "4e", 0.3323, 0.6494, 0.499], ["O", "4e", 0.3537, 0.1737, 0.1264]], "relaxed_in": "r²SCAN", "starting_structure": "a calculated one from the Alexandria database"}, "ground_state": {"method": "r²SCAN", "program": "dft", "energy_above_hull_meV_per_atom": 73, "magnetic_order": "none"}, "notes_on_the_results": {"notes": ["By Löwdin's projections, As's p orbital along the axis of Vzz holds 0.67 electrons, and the two across it 0.67 each on average. These counts move charge from anions to cations, so they compare only between sites with like neighbours, and to about 0.03 electron. In our tests an imbalance of under 0.2 electron followed the gradient poorly.", "Where the asymmetry is near 1, Vzz's sign and axis say little.", "The remaining notes are on the crystal's structure and ground state.", "The crystal's relaxation moved far from the starting structure.", "The crystal lies 73 meV per atom above another structure of this formula, one from the Materials Project in space group R-3m."]}, "run_times": {"this_property": ["r²SCAN single point with electric field gradients (26 atoms, 80 k-points): 14 s on 16 vCPUs (AMD EPYC).", "r²SCAN single point (26 atoms, 80 k-points): 19 s on 16 vCPUs (AMD EPYC).", "Together these used 8.8 vCPU-minutes."]}}